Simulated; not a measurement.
{"material": "amorphous Zr₇₉Nb₂₁", "family": "amorphous metals", "design": {"base": "Zr", "second": "Nb", "second_percent": 21, "third": null, "third_percent": 0, "fourth": null, "fourth_percent": 0}, "nominal_atomic_percent": {"Nb": 21.0, "Zr": 79.0}, "method": "One cell of this glass, which learned potentials quenched from the melt and DFT then relaxed. One cell's values scatter about the glass's. So fast a quench leaves more disorder than a real glass has, and the composition may really crystallise or unmix. VASP then calculated the cells in r²SCAN at one k-point, without spin. A cell counts as relaxed if no force is over 0.15 eV/Å. For the moduli, our DFT code relaxed the atoms of this cell further, to a tolerance of 0.01 eV/Å, in r²SCAN at one k-point, at VASP's volume and with spin treated as in VASP. No atom moved by more than 0.13 Å. Our DFT code then relaxed the atoms again under each of six strains, at ±1%. A cell gives no moduli if an atom then moves by over 0.15 Å. One k-point is coarse for a metal, so a finer mesh could move the moduli either way. The moduli are Voigt's averages, an upper bound. Neighbours are counted within the mean of their solid-angle shells, and their means are over the atoms. The mean bond length averages each kind of bond's median. The formation energy is from the elements' crystals and molecules, whose runs had their own cutoff and k-meshes, with no correction.", "check_against_measurements": {"summary": "Against measurements on amorphous metals, this method's mean error, and its root-mean-square error in a change, were: density 3% high and 9% (31 cases); Young's modulus 9% low and 17% (58 cases, and 2 with no value). Over amorphous materials of all sorts, they were 1% high and 2% for 50 bond lengths, and 1% high and 13% for 53 coordination numbers. No formation energy or thermal conductivity was compared. Magnetisations were compared almost only for alloys rich in Fe, Co and Ni. The spins start parallel, so a dilute alloy can keep a moment here and really be no ferromagnet, as Co₄₅Y₅₅ did, with 0.12 T. Moduli for which DFT relaxed the atoms under strain, as here, weren't compared with measurements. In those that were, a learned potential proposed how the atoms shift, which relaxes them less fully, and so gives stiffer values. So this record's method is probably further below measured moduli, on average, than that comparison shows.", "properties": {"density": {"bar": "missed, with an error in a change of 9%, against a bar of 5.5% and 80% for predicting no change", "least_change_taken_as_resolved": "10%"}, "Young's modulus": {"bar": "unchecked", "least_change_taken_as_resolved": "22%"}}}, "atoms_in_the_cell": {"Nb": 22, "Zr": 81}, "density_g_per_cm3": 6.838, "youngs_modulus_gpa": 52.395, "mean_coordination": 12.291, "mean_bond_length_angstrom": 3.166, "formation_energy_ev_per_atom": 0.132, "bulk_modulus_gpa": 98.283, "shear_modulus_gpa": 18.565, "failures": [], "structure_from_the_learned_potential": {"cubic_cell_side_angstrom": 13.192, "positions_angstrom": {"Nb": [[11.062, 9.333, 11.337], [12.917, 6.817, 5.849], [3.665, 11.982, 2.409], [6.942, 10.935, 9.018], [10.554, 11.482, 12.924], [12.926, 1.847, 6.498], [6.364, 10.918, 6.124], [10.888, 1.009, 11.095], [8.163, 12.725, 4.764], [3.137, 1.346, 2.62], [5.729, 2.846, 9.417], [2.3, 7.642, 6.949], [0.977, 6.261, 8.909], [8.205, 1.639, 10.148], [11.075, 3.231, 2.17], [6.002, 11.085, 3.379], [12.196, 7.081, 12.871], [10.562, 3.238, 9.709], [3.338, 4.537, 8.911], [7.305, 2.004, 4.83], [4.027, 9.222, 2.181], [3.415, 2.717, 11.125]], "Zr": [[6.548, 7.773, 10.334], [11.514, 12.491, 5.594], [3.484, 7.417, 9.921], [7.209, 5.016, 5.36], [8.139, 0.056, 12.634], [3.394, 10.351, 5.29], [1.394, 12.484, 4.239], [0.964, 12.633, 1.089], [11.703, 4.508, 7.282], [12.89, 0.625, 9.04], [0.84, 1.477, 11.742], [2.119, 7.416, 4.106], [11.976, 11.047, 8.327], [3.699, 0.567, 13.09], [2.6, 10.495, 12.892], [2.436, 12.575, 10.293], [8.093, 3.65, 2.534], [8.231, 3.34, 7.664], [10.578, 8.419, 5.991], [0.949, 2.691, 1.248], [11.617, 0.858, 0.55], [0.224, 9.725, 5.749], [2.969, 1.703, 8.331], [9.224, 2.936, 12.898], [11.997, 3.826, 12.436], [12.055, 7.989, 3.206], [7.979, 6.828, 3.243], [9.453, 0.813, 2.561], [2.482, 4.519, 3.296], [6.229, 0.709, 2.15], [9.547, 11.951, 10.029], [0.02, 5.509, 1.725], [6.036, 5.716, 8.175], [6.912, 8.62, 1.36], [3.835, 3.85, 0.666], [5.639, 0.05, 10.563], [5.217, 3.369, 3.44], [12.851, 9.724, 0.516], [11.601, 5.93, 10.291], [8.002, 4.626, 10.531], [2.275, 2.115, 5.189], [1.334, 10.009, 2.82], [6.963, 0.442, 7.546], [12.834, 4.159, 4.409], [2.013, 7.464, 0.901], [10.204, 2.497, 5.095], [12.242, 8.213, 8.48], [8.325, 11.335, 1.627], [9.184, 7.138, 11.81], [4.955, 8.863, 7.711], [4.782, 0.203, 5.018], [4.553, 10.25, 10.529], [5.561, 11.28, 0.202], [6.252, 2.536, 12.466], [7.006, 5.548, 0.333], [9.192, 11.074, 6.961], [4.647, 7.986, 12.761], [7.684, 8.055, 6.545], [1.483, 12.523, 6.998], [4.869, 6.334, 2.374], [10.213, 5.601, 4.57], [5.592, 8.37, 4.585], [9.958, 8.801, 1.11], [0.494, 3.487, 9.466], [12.569, 1.194, 3.504], [11.441, 11.223, 2.842], [9.353, 6.132, 8.027], [4.354, 12.07, 7.958], [5.043, 3.066, 6.551], [9.144, 8.923, 9.159], [4.942, 5.177, 11.338], [8.722, 9.821, 4.097], [10.127, 0.934, 7.784], [1.622, 4.563, 6.596], [1.624, 5.222, 11.811], [12.947, 11.608, 11.254], [10.081, 5.669, 1.202], [0.917, 8.459, 11.163], [7.963, 10.048, 11.891], [1.86, 9.926, 8.617], [4.288, 5.858, 5.613]]}}, "structure_relaxed_by_dft": {"cubic_cell_side_angstrom": 13.183, "positions_angstrom": {"Nb": [[11.035, 9.394, 11.421], [12.936, 6.844, 5.87], [3.613, 12.035, 2.423], [7.014, 11.083, 9.122], [10.63, 11.467, 13.058], [12.933, 1.743, 6.424], [6.401, 10.989, 6.099], [10.621, 1.089, 11.073], [8.125, 12.711, 4.783], [2.905, 1.254, 2.687], [5.787, 2.916, 9.48], [2.544, 7.555, 6.995], [1.013, 6.409, 8.925], [8.086, 1.498, 10.111], [10.987, 3.196, 2.156], [5.951, 11.021, 3.363], [12.311, 7.05, 12.689], [10.631, 3.158, 9.514], [3.361, 4.643, 8.919], [7.249, 1.992, 4.786], [4.014, 9.168, 2.226], [3.47, 2.776, 11.147]], "Zr": [[6.493, 7.784, 10.441], [11.371, 12.537, 5.502], [3.516, 7.447, 9.987], [7.203, 4.914, 5.297], [8.116, 13.177, 12.611], [3.383, 10.363, 5.36], [1.163, 12.328, 4.336], [0.849, 12.567, 1.139], [11.757, 4.42, 7.184], [12.635, 0.846, 9.111], [0.865, 1.585, 11.708], [2.148, 7.354, 4.117], [12.145, 11.257, 8.25], [3.644, 0.581, 13.144], [2.642, 10.571, 12.941], [2.32, 12.657, 10.244], [8.046, 3.538, 2.473], [8.197, 3.341, 7.663], [10.53, 8.279, 6.013], [0.909, 2.747, 1.152], [11.656, 0.946, 0.42], [0.108, 9.694, 5.803], [2.995, 1.815, 8.385], [9.163, 2.911, 12.919], [11.949, 3.88, 12.283], [11.997, 7.908, 3.264], [7.999, 6.831, 3.272], [9.543, 0.634, 2.571], [2.452, 4.437, 3.3], [6.211, 0.596, 2.129], [9.684, 11.828, 10.057], [13.177, 5.562, 1.662], [6.059, 5.782, 8.187], [6.905, 8.559, 1.397], [3.752, 3.866, 0.631], [5.5, 0.115, 10.651], [5.132, 3.228, 3.37], [12.915, 9.555, 0.639], [11.665, 5.854, 10.076], [8.114, 4.614, 10.497], [2.257, 2.057, 5.25], [1.383, 9.965, 2.896], [6.899, 0.501, 7.503], [12.821, 4.201, 4.382], [2.054, 7.387, 0.856], [10.17, 2.494, 5.079], [12.052, 8.393, 8.648], [8.313, 11.241, 1.615], [9.326, 7.06, 11.668], [5.071, 8.988, 7.791], [4.756, 0.207, 5.013], [4.507, 10.299, 10.518], [5.576, 11.244, 0.207], [6.227, 2.577, 12.564], [7.1, 5.589, 0.271], [9.263, 10.978, 6.945], [4.631, 8.014, 12.807], [7.661, 7.989, 6.465], [1.522, 12.598, 7.107], [4.93, 6.269, 2.342], [10.186, 5.536, 4.523], [5.587, 8.414, 4.56], [9.972, 8.674, 1.071], [0.624, 3.565, 9.407], [12.646, 1.255, 3.471], [11.505, 11.138, 2.855], [9.367, 6.067, 7.946], [4.368, 12.21, 8.0], [5.085, 3.076, 6.602], [8.947, 8.852, 9.12], [4.972, 5.226, 11.385], [8.771, 9.848, 4.09], [9.964, 0.82, 7.697], [1.73, 4.692, 6.55], [1.611, 5.226, 11.759], [12.904, 11.652, 11.3], [10.076, 5.586, 1.177], [1.021, 8.593, 11.164], [8.017, 9.984, 11.929], [1.922, 9.899, 8.537], [4.399, 5.839, 5.539]]}}, "run_times": ["tight r²SCAN relaxation in our DFT code, 4 runs (97 to 103 atoms): 52 to 70 s each on 16 vCPUs (AMD EPYC).", "r²SCAN relaxations in our DFT code at a strain of each sign, 19 runs (97 to 103 atoms): 70 to 295 s each on 16 vCPUs (AMD EPYC, Intel Xeon)."]}